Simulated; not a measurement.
{"formula": "CaIrO3", "space_group": "Cmcm", "property": "the elastic constants, and the bulk, shear and Young's moduli", "method": {"name": "small strains, starting from the crystal as relaxed in PBEsol", "program": "our DFT code", "run_in": "PBEsol", "as_run": ["Our DFT code strained the relaxed crystal, in PBEsol."], "in_general": "The cell is strained slightly along each independent direction, its atoms are relaxed, and the elastic constants are read from the stresses, in the ground state's own method and magnetic order. The moduli are Hill's means for a dense polycrystal at 0 K. They say how a perfect crystal gives at first, and nothing of when it yields or breaks. Our DFT code, VASP or ABINIT gives the forces and stresses, and our own scripts fit the constants to them. Outside our DFT code they also relax the atoms, and they correct VASP's stress for its cutoff.", "caveats": ["The ground state's runs didn't search the filling of the open d or f shell, so a state of lower energy, perhaps with a gap, may have been missed."]}, "notes": ["Our DFT code strained the relaxed crystal, in PBEsol."], "values": {"bulk_modulus_in_GPa": 175, "shear_modulus_in_GPa": 75, "Young's_modulus_in_GPa": 198}, "structure": {"cell": {"a": 3.172, "b": 9.682, "c": 7.248}, "sites": [["Ca", "4c", 0, 0.248, 0.25], ["Ir", "4a", 0, 0, 0], ["O", "4c", 0, 0.9227, 0.25], ["O", "8f", 0, 0.374, 0.5495]], "relaxed_in": "PBEsol", "starting_structure": "a measured one from the Crystallography Open Database"}, "notes_on_the_results": {"notes": ["Elastic constants in GPa (atoms relaxed under strains of about 2%, x along a and y in the plane of a and b): C₁₁ = 396, C₁₂ = 103, C₁₃ = 79.4, C₂₂ = 230, C₂₃ = 129, C₃₃ = 357, C₄₄ = 63.3, C₅₅ = 47.7, C₆₆ = 70.5.", "A polycrystal, by Hill's mean: bulk modulus 175 GPa, shear modulus 75.4 GPa, Young's modulus 198 GPa, Poisson's ratio 0.31."]}, "run_times": {"this_calculation": ["Our DFT code, PBEsol relaxation in a fixed cell for the elastic constants, 7 runs (20 atoms, 1,296 k-points, spin-polarised): from 2.5 min (4 steps) to 12 min (6 steps) on 16 vCPUs, summing to 47 min."]}}